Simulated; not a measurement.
{"material": "amorphous Hf₀.₉Ca₀.₁O₁.₁₆N₀.₅ on 4H-SiC", "family": "amorphous insulators on GaN and silicon carbide", "design": {"channel": "4H-SiC", "host": "Hf", "guest": "Ca", "share": 0.1, "nitrogen": 0.3}, "what": "one periodic stack of amorphous Hf₀.₉Ca₀.₁O₁.₁₆N₀.₅ and 4H-SiC(0001), with two interfaces", "formula": "Ca4Hf34C120H24N22O51Si120", "method": "Quenched from the melt with the learned potential PET-MAD, and partly relaxed in r²SCAN with the channel's inner planes held. The barriers use this stack's line-up, HSE06 edges for the channel, and dielectric-dependent PBE0 edges for the vibrating glass. The channel is two mirrored halves, whose backs are capped with hydrogen and face each other across a gap.", "check_against_measurements": {"summary": "Barriers for holes were compared with 18 photoemission values from three groups, mostly of simple oxides on GaN. A change of insulator within one group's values was 0.63 eV off, against 1.03 eV for predicting no change, but among the metal oxides alone it was hardly better than predicting no change. Barriers for electrons failed the same check (1.6 eV off, no better than no change), and oxynitrides, the interface's own dipole and the other properties are unchecked.", "properties": {"barrier for holes": {"bar": "missed, with an error in a change of 0.63 eV, where 0.5 was allowed and predicting no change gives 1.03", "least_change_taken_as_resolved": "0.65 eV"}}, "failed": {"barrier for electrons": "an error in a change of 1.63 eV, against a bar of 0.50 and 1.60 for predicting no change"}}, "known_limit": "Against 12 measured cases on GaN and SiC, ten of this method's conduction edges were within about 0.8 eV, as often high as low. MgO's was about 3 eV too low, and that of an oxide of Al and Ti 1.5 eV too high. So a change in the barrier for electrons between insulators was no better than predicting none.", "caveats": ["By our own rule, a cell is partly crystallised if its cations' strongest Bragg peak is over half a perfect crystal's. Glassy ones have 0.15 to 0.4 of it, and some lie between.", "The hybrid's gaps of these glasses can miss those of real films by about 2 eV either way. Silica's is 9.9 eV against a measured 8.9 (Afanas'ev and Stesmans, 2000), and MgO's barriers on GaN are 2.3 eV for holes and 0.1 for electrons, against a measured 1.2 and 2.8 (Supardan and colleagues, 2019)."], "against_photoemission": "This very pair wasn't compared. In the check's HfO₂ on 4H-SiC, the insulator's conduction edge over the channel's valence edge is 0.23 eV above one group's measured value, and the barrier for holes is 0.57 eV above one group's measured value. Nitrogen moves the valence edge, and this design may miss by another amount.", "quench_ps": 13.8, "partly_crystallised": false, "strongest_bragg_peak_of_the_cations": 0.314, "barriers_ev": {"electrons": 0.156, "holes": 0.945}, "r2scan_gap_at_one_k_point_ev": 2.864, "largest_force_left_ev_angstrom": 0.021, "structure_from_learned_potential": {"lattice_angstrom": [[9.228, 5.328, 0.0], [-9.228, 5.328, 0.0], [0.0, 0.0, 44.043]], "sites_fractional": [["Si", 0.9973, 0.4983, 0.6229], ["Si", 0.1622, 0.8318, 0.6226], ["Si", 0.9957, 0.0009, 0.6212], ["Si", 0.1672, 0.3345, 0.6223], ["Si", 0.3307, 0.6668, 0.6224], ["Si", 0.3248, 0.1588, 0.6231], ["Si", 0.499, 0.5046, 0.6215], ["Si", 0.6686, 0.8375, 0.6229], ["Si", 0.4963, 0.9974, 0.6251], ["Si", 0.663, 0.3309, 0.6193], ["Si", 0.8349, 0.6658, 0.6235], ["Si", 0.8318, 0.1692, 0.6215], ["C", 0.1632, 0.666, 0.6087], ["C", 0.3312, 0.997, 0.6089], ["C", 0.1649, 0.1669, 0.6078], ["C", 0.3317, 0.5009, 0.6076], ["C", 0.4988, 0.8338, 0.609], ["C", 0.494, 0.3314, 0.6087], ["C", 0.6685, 0.6689, 0.6085], ["C", 0.8314, 0.0026, 0.6073], ["C", 0.662, 0.1633, 0.6078], ["C", 0.8317, 0.499, 0.6078], ["C", 0.9979, 0.8335, 0.6082], ["C", 0.0005, 0.3342, 0.6083], ["Si", 0.166, 0.6666, 0.5654], ["Si", 0.3332, 0.9993, 0.5656], ["Si", 0.1666, 0.1669, 0.565], ["Si", 0.333, 0.5002, 0.5649], ["Si", 0.4998, 0.8337, 0.5657], ["Si", 0.4983, 0.3328, 0.5652], ["Si", 0.6672, 0.6673, 0.5654], ["Si", 0.8328, 0.0004, 0.5648], ["Si", 0.6654, 0.1651, 0.565], ["Si", 0.8334, 0.5003, 0.565], ["Si", 0.9995, 0.8331, 0.5652], ["Si", 0.0003, 0.3335, 0.5652], ["C", 0.1667, 0.5, 0.5509], ["C", 0.3333, 0.8333, 0.5509], ["C", 0.1667, 1.0, 0.5509], ["C", 0.3333, 0.3333, 0.5509], ["C", 0.5, 0.6667, 0.5509], ["C", 0.5, 0.1667, 0.5509], ["C", 0.6667, 0.5, 0.5509], ["C", 0.8333, 0.8333, 0.5509], ["C", 0.6667, 1.0, 0.5509], ["C", 0.8333, 0.3333, 0.5509], ["C", 0.0, 0.6667, 0.5509], ["C", 0.0, 0.1667, 0.5509], ["Si", 0.1667, 0.5, 0.5079], ["Si", 0.3333, 0.8333, 0.5079], ["Si", 0.1667, 1.0, 0.5079], ["Si", 0.3333, 0.3333, 0.5079], ["Si", 0.5, 0.6667, 0.5079], ["Si", 0.5, 0.1667, 0.5079], ["Si", 0.6667, 0.5, 0.5079], ["Si", 0.8333, 0.8333, 0.5079], ["Si", 0.6667, 1.0, 0.5079], ["Si", 0.8333, 0.3333, 0.5079], ["Si", 0.0, 0.6667, 0.5079], ["Si", 0.0, 0.1667, 0.5079], ["C", 0.1667, 0.6667, 0.4936], ["C", 0.3333, 0.0, 0.4936], ["C", 0.1667, 0.1667, 0.4936], ["C", 0.3333, 0.5, 0.4936], ["C", 0.5, 0.8333, 0.4936], ["C", 0.5, 0.3333, 0.4936], ["C", 0.6667, 0.6667, 0.4936], ["C", 0.8333, 0.0, 0.4936], ["C", 0.6667, 0.1667, 0.4936], ["C", 0.8333, 0.5, 0.4936], ["C", 0.0, 0.8333, 0.4936], ["C", 0.0, 0.3333, 0.4936], ["Si", 0.1667, 0.6667, 0.4507], ["Si", 0.3333, 0.0, 0.4507], ["Si", 0.1667, 0.1667, 0.4507], ["Si", 0.3333, 0.5, 0.4507], ["Si", 0.5, 0.8333, 0.4507], ["Si", 0.5, 0.3333, 0.4507], ["Si", 0.6667, 0.6667, 0.4507], ["Si", 0.8333, 0.0, 0.4507], ["Si", 0.6667, 0.1667, 0.4507], ["Si", 0.8333, 0.5, 0.4507], ["Si", 0.0, 0.8333, 0.4507], ["Si", 0.0, 0.3333, 0.4507], ["C", 1.0, 0.5, 0.4365], ["C", 0.1667, 0.8333, 0.4365], ["C", 0.0, 0.0, 0.4365], ["C", 0.1667, 0.3333, 0.4365], ["C", 0.3333, 0.6667, 0.4365], ["C", 0.3333, 0.1667, 0.4365], ["C", 0.5, 0.5, 0.4365], ["C", 0.6667, 0.8333, 0.4365], ["C", 0.5, 1.0, 0.4365], ["C", 0.6667, 0.3333, 0.4365], ["C", 0.8333, 0.6667, 0.4365], ["C", 0.8333, 0.1667, 0.4365], ["Si", 1.0, 0.5, 0.3935], ["Si", 0.1667, 0.8333, 0.3935], ["Si", 0.0, 0.0, 0.3935], ["Si", 0.1667, 0.3333, 0.3935], ["Si", 0.3333, 0.6667, 0.3935], ["Si", 0.3333, 0.1667, 0.3935], ["Si", 0.5, 0.5, 0.3935], ["Si", 0.6667, 0.8333, 0.3935], ["Si", 0.5, 1.0, 0.3935], ["Si", 0.6667, 0.3333, 0.3935], ["Si", 0.8333, 0.6667, 0.3935], ["Si", 0.8333, 0.1667, 0.3935], ["C", 0.1667, 0.6667, 0.3792], ["C", 0.3333, 0.0, 0.3792], ["C", 0.1667, 0.1667, 0.3792], ["C", 0.3333, 0.5, 0.3792], ["C", 0.5, 0.8333, 0.3792], ["C", 0.5, 0.3333, 0.3792], ["C", 0.6667, 0.6667, 0.3792], ["C", 0.8333, 0.0, 0.3792], ["C", 0.6667, 0.1667, 0.3792], ["C", 0.8333, 0.5, 0.3792], ["C", 0.0, 0.8333, 0.3792], ["C", 0.0, 0.3333, 0.3792], ["H", 0.1667, 0.6667, 0.3549], ["H", 0.3333, 0.0, 0.3549], ["H", 0.1667, 0.1667, 0.3549], ["H", 0.3333, 0.5, 0.3549], ["H", 0.5, 0.8333, 0.3549], ["H", 0.5, 0.3333, 0.3549], ["H", 0.6667, 0.6667, 0.3549], ["H", 0.8333, 0.0, 0.3549], ["H", 0.6667, 0.1667, 0.3549], ["H", 0.8333, 0.5, 0.3549], ["H", 0.0, 0.8333, 0.3549], ["H", 0.0, 0.3333, 0.3549], ["Si", 0.9987, 0.5014, 0.001], ["Si", 0.1664, 0.8358, 0.0027], ["Si", 0.0014, 0.0036, 0.9996], ["Si", 0.1663, 0.3327, 0.9977], ["Si", 0.3315, 0.6697, 0.0005], ["Si", 0.3336, 0.1661, 0.0008], ["Si", 0.498, 0.5011, 0.9991], ["Si", 0.6611, 0.8294, 0.9978], ["Si", 0.5022, 0.0026, 0.0029], ["Si", 0.6656, 0.334, 0.0003], ["Si", 0.8308, 0.6667, 0.0015], ["Si", 0.8319, 0.1688, 0.998], ["C", 0.166, 0.6681, 0.015], ["C", 0.3338, 0.0007, 0.0154], ["C", 0.1677, 0.169, 0.0143], ["C", 0.3314, 0.5014, 0.0129], ["C", 0.4991, 0.8332, 0.0145], ["C", 0.4992, 0.3353, 0.0138], ["C", 0.6638, 0.6664, 0.014], ["C", 0.8297, 0.999, 0.0123], ["C", 0.668, 0.1692, 0.0148], ["C", 0.8317, 0.5002, 0.0149], ["C", 0.9988, 0.8349, 0.0146], ["C", 0.0003, 0.3335, 0.0134], ["Si", 0.1667, 0.6666, 0.0577], ["Si", 0.3333, 0.0003, 0.058], ["Si", 0.1667, 0.1676, 0.057], ["Si", 0.3327, 0.4998, 0.0566], ["Si", 0.5003, 0.833, 0.0574], ["Si", 0.4999, 0.3341, 0.057], ["Si", 0.6659, 0.6667, 0.057], ["Si", 0.8324, 0.9998, 0.0562], ["Si", 0.6677, 0.1675, 0.0574], ["Si", 0.8328, 0.4996, 0.0575], ["Si", 0.9996, 0.8338, 0.0575], ["Si", 0.0001, 0.3327, 0.0566], ["C", 0.1667, 0.5, 0.0713], ["C", 0.3333, 0.8333, 0.0713], ["C", 0.1667, 1.0, 0.0713], ["C", 0.3333, 0.3333, 0.0713], ["C", 0.5, 0.6667, 0.0713], ["C", 0.5, 0.1667, 0.0713], ["C", 0.6667, 0.5, 0.0713], ["C", 0.8333, 0.8333, 0.0713], ["C", 0.6667, 1.0, 0.0713], ["C", 0.8333, 0.3333, 0.0713], ["C", 0.0, 0.6667, 0.0713], ["C", 0.0, 0.1667, 0.0713], ["Si", 0.1667, 0.5, 0.1143], ["Si", 0.3333, 0.8333, 0.1143], ["Si", 0.1667, 1.0, 0.1143], ["Si", 0.3333, 0.3333, 0.1143], ["Si", 0.5, 0.6667, 0.1143], ["Si", 0.5, 0.1667, 0.1143], ["Si", 0.6667, 0.5, 0.1143], ["Si", 0.8333, 0.8333, 0.1143], ["Si", 0.6667, 1.0, 0.1143], ["Si", 0.8333, 0.3333, 0.1143], ["Si", 0.0, 0.6667, 0.1143], ["Si", 0.0, 0.1667, 0.1143], ["C", 0.1667, 0.6667, 0.1287], ["C", 0.3333, 0.0, 0.1287], ["C", 0.1667, 0.1667, 0.1287], ["C", 0.3333, 0.5, 0.1287], ["C", 0.5, 0.8333, 0.1287], ["C", 0.5, 0.3333, 0.1287], ["C", 0.6667, 0.6667, 0.1287], ["C", 0.8333, 0.0, 0.1287], ["C", 0.6667, 0.1667, 0.1287], ["C", 0.8333, 0.5, 0.1287], ["C", 0.0, 0.8333, 0.1287], ["C", 0.0, 0.3333, 0.1287], ["Si", 0.1667, 0.6667, 0.1715], ["Si", 0.3333, 0.0, 0.1715], ["Si", 0.1667, 0.1667, 0.1715], ["Si", 0.3333, 0.5, 0.1715], ["Si", 0.5, 0.8333, 0.1715], ["Si", 0.5, 0.3333, 0.1715], ["Si", 0.6667, 0.6667, 0.1715], ["Si", 0.8333, 0.0, 0.1715], ["Si", 0.6667, 0.1667, 0.1715], ["Si", 0.8333, 0.5, 0.1715], ["Si", 0.0, 0.8333, 0.1715], ["Si", 0.0, 0.3333, 0.1715], ["C", 1.0, 0.5, 0.1857], ["C", 0.1667, 0.8333, 0.1857], ["C", 0.0, 0.0, 0.1857], ["C", 0.1667, 0.3333, 0.1857], ["C", 0.3333, 0.6667, 0.1857], ["C", 0.3333, 0.1667, 0.1857], ["C", 0.5, 0.5, 0.1857], ["C", 0.6667, 0.8333, 0.1857], ["C", 0.5, 1.0, 0.1857], ["C", 0.6667, 0.3333, 0.1857], ["C", 0.8333, 0.6667, 0.1857], ["C", 0.8333, 0.1667, 0.1857], ["Si", 1.0, 0.5, 0.2287], ["Si", 0.1667, 0.8333, 0.2287], ["Si", 0.0, 0.0, 0.2287], ["Si", 0.1667, 0.3333, 0.2287], ["Si", 0.3333, 0.6667, 0.2287], ["Si", 0.3333, 0.1667, 0.2287], ["Si", 0.5, 0.5, 0.2287], ["Si", 0.6667, 0.8333, 0.2287], ["Si", 0.5, 1.0, 0.2287], ["Si", 0.6667, 0.3333, 0.2287], ["Si", 0.8333, 0.6667, 0.2287], ["Si", 0.8333, 0.1667, 0.2287], ["C", 0.1667, 0.6667, 0.243], ["C", 0.3333, 0.0, 0.243], ["C", 0.1667, 0.1667, 0.243], ["C", 0.3333, 0.5, 0.243], ["C", 0.5, 0.8333, 0.243], ["C", 0.5, 0.3333, 0.243], ["C", 0.6667, 0.6667, 0.243], ["C", 0.8333, 0.0, 0.243], ["C", 0.6667, 0.1667, 0.243], ["C", 0.8333, 0.5, 0.243], ["C", 0.0, 0.8333, 0.243], ["C", 0.0, 0.3333, 0.243], ["H", 0.1667, 0.6667, 0.2673], ["H", 0.3333, 0.0, 0.2673], ["H", 0.1667, 0.1667, 0.2673], ["H", 0.3333, 0.5, 0.2673], ["H", 0.5, 0.8333, 0.2673], ["H", 0.5, 0.3333, 0.2673], ["H", 0.6667, 0.6667, 0.2673], ["H", 0.8333, 0.0, 0.2673], ["H", 0.6667, 0.1667, 0.2673], ["H", 0.8333, 0.5, 0.2673], ["H", 0.0, 0.8333, 0.2673], ["H", 0.0, 0.3333, 0.2673], ["N", 0.8231, 0.7477, 0.7243], ["N", 0.3543, 0.2983, 0.9012], ["Hf", 0.0257, 0.3343, 0.8108], ["Hf", 0.7671, 0.5528, 0.7476], ["N", 0.4376, 0.3026, 0.8395], ["Hf", 0.046, 0.8645, 0.8789], ["O", 0.8837, 0.1671, 0.8403], ["Hf", 0.2619, 0.1628, 0.8138], ["O", 0.2822, 0.2402, 0.7713], ["O", 0.2522, 0.0106, 0.8595], ["O", 0.4919, 0.7697, 0.7791], ["Hf", 0.1681, 0.3266, 0.7501], ["N", 0.2184, 0.7918, 0.7234], ["O", 0.655, 0.3257, 0.6572], ["O", 0.2303, 0.7392, 0.7898], ["N", 0.1663, 0.3286, 0.9578], ["O", 0.1777, 0.3367, 0.6604], ["N", 0.3274, 0.3319, 0.7136], ["N", 0.0012, 0.5128, 0.962], ["Hf", 0.5869, 0.2033, 0.8082], ["O", 0.0091, 0.1592, 0.7233], ["N", 0.9866, 0.4289, 0.8962], ["N", 0.2185, 0.4776, 0.7834], ["O", 0.5816, 0.55, 0.7605], ["N", 0.5853, 0.1264, 0.8506], ["Hf", 0.1338, 0.1512, 0.6875], ["O", 0.1718, 0.7665, 0.9077], ["Hf", 0.8279, 0.1539, 0.7531], ["Hf", 0.8922, 0.9989, 0.8199], ["Hf", 0.8011, 0.267, 0.8715], ["O", 0.0142, 0.0126, 0.963], ["N", 0.9915, 0.1578, 0.7838], ["N", 0.8451, 0.6664, 0.6628], ["Hf", 0.468, 0.3016, 0.747], ["O", 0.1572, 0.8315, 0.6606], ["O", 0.0763, 0.9607, 0.8097], ["O", 0.8939, 0.6954, 0.9042], ["Hf", 0.3201, 0.9702, 0.6921], ["Hf", 0.3491, 0.6434, 0.81], ["O", 0.295, 0.5355, 0.8981], ["O", 0.434, 0.1208, 0.7251], ["O", 0.6674, 0.1073, 0.782], ["Hf", 0.2464, 0.8756, 0.8247], ["O", 0.9963, 0.0137, 0.658], ["Hf", 0.3481, 0.8675, 0.9359], ["Ca", 0.8294, 0.9618, 0.9301], ["O", 0.5111, 0.6672, 0.7127], ["N", 0.3804, 0.0597, 0.7975], ["Hf", 0.4843, 0.3336, 0.6801], ["Hf", 0.0031, 0.3536, 0.9388], ["Hf", 0.3206, 0.3935, 0.8635], ["Hf", 0.6472, 0.1702, 0.9331], ["Hf", 0.6349, 0.7577, 0.7528], ["O", 0.3218, 0.6549, 0.6592], ["Hf", 0.1563, 0.5996, 0.8773], ["Hf", 0.3303, 0.5261, 0.6899], ["Hf", 0.1187, 0.6083, 0.7507], ["O", 0.6771, 0.9537, 0.7303], ["Hf", 0.6772, 0.016, 0.6852], ["N", 0.6655, 0.3144, 0.899], ["Hf", 0.6842, 0.6894, 0.6844], ["O", 0.3369, 0.6877, 0.9622], ["O", 0.6403, 0.8103, 0.9607], ["N", 0.8269, 0.1792, 0.9587], ["O", 0.9558, 0.3688, 0.7649], ["O", 0.3595, 0.7967, 0.847], ["O", 0.3334, 0.1536, 0.9638], ["O", 0.1792, 0.4909, 0.722], ["N", 0.7344, 0.0884, 0.8993], ["O", 0.834, 0.6648, 0.9641], ["O", 0.0671, 0.0211, 0.9071], ["Ca", 0.0136, 0.9554, 0.7567], ["O", 0.6604, 0.3295, 0.9631], ["O", 0.4611, 0.5867, 0.8412], ["O", 0.6438, 0.36, 0.7755], ["O", 0.7937, 0.8658, 0.7845], ["O", 0.8242, 0.1784, 0.6589], ["O", 0.6655, 0.8771, 0.8433], ["O", 0.1213, 0.9737, 0.709], ["O", 0.1747, 0.4965, 0.8414], ["O", 0.9385, 0.5567, 0.7191], ["O", 0.9482, 0.6333, 0.776], ["O", 0.6093, 0.6532, 0.9011], ["Hf", 0.9018, 0.5869, 0.8201], ["O", 0.7719, 0.2179, 0.7136], ["Hf", 0.0031, 0.754, 0.6964], ["Hf", 0.46, 0.2025, 0.8777], ["N", 0.6854, 0.854, 0.6619], ["O", 0.8608, 0.3864, 0.8267], ["O", 0.9836, 0.4874, 0.66], ["O", 0.8868, 0.8687, 0.8566], ["N", 0.4938, 0.9931, 0.6653], ["Hf", 0.4528, 0.6306, 0.9308], ["Ca", 0.6563, 0.4891, 0.9278], ["Ca", 0.4334, 0.9349, 0.7589], ["O", 0.7301, 0.5831, 0.8337], ["O", 0.4956, 0.5094, 0.9614], ["O", 0.4672, 0.8114, 0.91], ["N", 0.5001, 0.5129, 0.6613], ["N", 0.6435, 0.4154, 0.713], ["Hf", 0.564, 0.947, 0.8711], ["O", 0.4411, 0.0416, 0.9096], ["Hf", 0.8155, 0.3878, 0.6886], ["O", 0.5026, 0.007, 0.9652], ["Hf", 0.2071, 0.1799, 0.9352], ["Hf", 0.998, 0.6764, 0.9396], ["Hf", 0.6682, 0.6967, 0.8574], ["N", 0.0642, 0.7091, 0.8485], ["N", 0.3138, 0.145, 0.663], ["O", 0.1703, 0.8344, 0.9643], ["O", 0.1552, 0.2457, 0.838]]}, "structure_after_r2scan": {"lattice_angstrom": [[9.228, 5.328, 0.0], [-9.228, 5.328, 0.0], [0.0, 0.0, 44.043]], "sites_fractional": [["Si", 0.9988, 0.498, 0.6227], ["Si", 0.1642, 0.8308, 0.622], ["Si", 0.9975, 0.0008, 0.6211], ["Si", 0.1687, 0.3328, 0.6226], ["Si", 0.3321, 0.665, 0.6224], ["Si", 0.3273, 0.1577, 0.6232], ["Si", 0.5009, 0.5028, 0.6219], ["Si", 0.6697, 0.8366, 0.6225], ["Si", 0.4987, 0.9964, 0.6246], ["Si", 0.6658, 0.3309, 0.6194], ["Si", 0.8372, 0.6656, 0.6231], ["Si", 0.8331, 0.1689, 0.6213], ["C", 0.165, 0.665, 0.6084], ["C", 0.3329, 0.9962, 0.6086], ["C", 0.1668, 0.1661, 0.6078], ["C", 0.3332, 0.4994, 0.6078], ["C", 0.4997, 0.8321, 0.6088], ["C", 0.4963, 0.3307, 0.6087], ["C", 0.6696, 0.6679, 0.6085], ["C", 0.8329, 0.0023, 0.6072], ["C", 0.6639, 0.1633, 0.6076], ["C", 0.8334, 0.4985, 0.6075], ["C", 1.0, 0.8338, 0.608], ["C", 0.0023, 0.3336, 0.6085], ["Si", 0.1662, 0.6662, 0.5653], ["Si", 0.3335, 0.9992, 0.5655], ["Si", 0.167, 0.1668, 0.5651], ["Si", 0.3332, 0.4998, 0.5651], ["Si", 0.4999, 0.8334, 0.5656], ["Si", 0.4985, 0.3325, 0.5652], ["Si", 0.6673, 0.6671, 0.5654], ["Si", 0.833, 0.0004, 0.5648], ["Si", 0.6656, 0.1651, 0.5649], ["Si", 0.8337, 0.5002, 0.5649], ["Si", 0.9998, 0.8332, 0.5652], ["Si", 0.0006, 0.3334, 0.5653], ["C", 0.1667, 0.5, 0.5509], ["C", 0.3333, 0.8333, 0.5509], ["C", 0.1667, 1.0, 0.5509], ["C", 0.3333, 0.3333, 0.5509], ["C", 0.5, 0.6667, 0.5509], ["C", 0.5, 0.1667, 0.5509], ["C", 0.6667, 0.5, 0.5509], ["C", 0.8333, 0.8333, 0.5509], ["C", 0.6667, 1.0, 0.5509], ["C", 0.8333, 0.3333, 0.5509], ["C", 0.0, 0.6667, 0.5509], ["C", 0.0, 0.1667, 0.5509], ["Si", 0.1667, 0.5, 0.5079], ["Si", 0.3333, 0.8333, 0.5079], ["Si", 0.1667, 1.0, 0.5079], ["Si", 0.3333, 0.3333, 0.5079], ["Si", 0.5, 0.6667, 0.5079], ["Si", 0.5, 0.1667, 0.5079], ["Si", 0.6667, 0.5, 0.5079], ["Si", 0.8333, 0.8333, 0.5079], ["Si", 0.6667, 1.0, 0.5079], ["Si", 0.8333, 0.3333, 0.5079], ["Si", 0.0, 0.6667, 0.5079], ["Si", 0.0, 0.1667, 0.5079], ["C", 0.1667, 0.6667, 0.4936], ["C", 0.3333, 0.0, 0.4936], ["C", 0.1667, 0.1667, 0.4936], ["C", 0.3333, 0.5, 0.4936], ["C", 0.5, 0.8333, 0.4936], ["C", 0.5, 0.3333, 0.4936], ["C", 0.6667, 0.6667, 0.4936], ["C", 0.8333, 0.0, 0.4936], ["C", 0.6667, 0.1667, 0.4936], ["C", 0.8333, 0.5, 0.4936], ["C", 0.0, 0.8333, 0.4936], ["C", 0.0, 0.3333, 0.4936], ["Si", 0.1667, 0.6667, 0.4507], ["Si", 0.3333, 0.0, 0.4507], ["Si", 0.1667, 0.1667, 0.4507], ["Si", 0.3333, 0.5, 0.4507], ["Si", 0.5, 0.8333, 0.4507], ["Si", 0.5, 0.3333, 0.4507], ["Si", 0.6667, 0.6667, 0.4507], ["Si", 0.8333, 0.0, 0.4507], ["Si", 0.6667, 0.1667, 0.4507], ["Si", 0.8333, 0.5, 0.4507], ["Si", 0.0, 0.8333, 0.4507], ["Si", 0.0, 0.3333, 0.4507], ["C", 1.0, 0.5, 0.4365], ["C", 0.1667, 0.8333, 0.4365], ["C", 0.0, 0.0, 0.4365], ["C", 0.1667, 0.3333, 0.4365], ["C", 0.3333, 0.6667, 0.4365], ["C", 0.3333, 0.1667, 0.4365], ["C", 0.5, 0.5, 0.4365], ["C", 0.6667, 0.8333, 0.4365], ["C", 0.5, 1.0, 0.4365], ["C", 0.6667, 0.3333, 0.4365], ["C", 0.8333, 0.6667, 0.4365], ["C", 0.8333, 0.1667, 0.4365], ["Si", 1.0, 0.5, 0.3935], ["Si", 0.1667, 0.8333, 0.3935], ["Si", 0.0, 0.0, 0.3935], ["Si", 0.1667, 0.3333, 0.3935], ["Si", 0.3333, 0.6667, 0.3935], ["Si", 0.3333, 0.1667, 0.3935], ["Si", 0.5, 0.5, 0.3935], ["Si", 0.6667, 0.8333, 0.3935], ["Si", 0.5, 1.0, 0.3935], ["Si", 0.6667, 0.3333, 0.3935], ["Si", 0.8333, 0.6667, 0.3935], ["Si", 0.8333, 0.1667, 0.3935], ["C", 0.1667, 0.6667, 0.3792], ["C", 0.3333, 0.0, 0.3792], ["C", 0.1667, 0.1667, 0.3792], ["C", 0.3333, 0.5, 0.3792], ["C", 0.5, 0.8333, 0.3792], ["C", 0.5, 0.3333, 0.3792], ["C", 0.6667, 0.6667, 0.3792], ["C", 0.8333, 0.0, 0.3792], ["C", 0.6667, 0.1667, 0.3792], ["C", 0.8333, 0.5, 0.3792], ["C", 0.0, 0.8333, 0.3792], ["C", 0.0, 0.3333, 0.3792], ["H", 0.1667, 0.6667, 0.3549], ["H", 0.3333, 0.0, 0.3549], ["H", 0.1667, 0.1667, 0.3549], ["H", 0.3333, 0.5, 0.3549], ["H", 0.5, 0.8333, 0.3549], ["H", 0.5, 0.3333, 0.3549], ["H", 0.6667, 0.6667, 0.3549], ["H", 0.8333, 0.0, 0.3549], ["H", 0.6667, 0.1667, 0.3549], ["H", 0.8333, 0.5, 0.3549], ["H", 0.0, 0.8333, 0.3549], ["H", 0.0, 0.3333, 0.3549], ["Si", 0.9992, 0.5011, 0.0006], ["Si", 0.1671, 0.8352, 0.0024], ["Si", 0.0024, 0.0031, 0.9995], ["Si", 0.1677, 0.3325, 0.9976], ["Si", 0.3328, 0.6696, 0.0003], ["Si", 0.3346, 0.1655, 0.0009], ["Si", 0.4995, 0.501, 0.9991], ["Si", 0.6624, 0.8291, 0.9979], ["Si", 0.5027, 0.002, 0.0028], ["Si", 0.6658, 0.3332, 0.0002], ["Si", 0.832, 0.6665, 0.0012], ["Si", 0.8326, 0.1683, 0.9977], ["C", 0.1667, 0.6677, 0.0147], ["C", 0.3343, 1.0, 0.0153], ["C", 0.1686, 0.1685, 0.0142], ["C", 0.3327, 0.5014, 0.0129], ["C", 0.5001, 0.8331, 0.0145], ["C", 0.4998, 0.3349, 0.0139], ["C", 0.6654, 0.6662, 0.0139], ["C", 0.8311, 0.9989, 0.0122], ["C", 0.6684, 0.1686, 0.0147], ["C", 0.8322, 0.4998, 0.0147], ["C", 0.9997, 0.8346, 0.0144], ["C", 0.0011, 0.3334, 0.0132], ["Si", 0.1668, 0.6665, 0.0575], ["Si", 0.3332, 1.0, 0.0579], ["Si", 0.1669, 0.1675, 0.0569], ["Si", 0.3328, 0.4998, 0.0565], ["Si", 0.5004, 0.833, 0.0572], ["Si", 0.5, 0.334, 0.0569], ["Si", 0.6662, 0.6666, 0.0569], ["Si", 0.8325, 0.9997, 0.0561], ["Si", 0.6677, 0.1673, 0.0573], ["Si", 0.8328, 0.4995, 0.0573], ["Si", 0.9997, 0.8337, 0.0573], ["Si", 0.0002, 0.3328, 0.0565], ["C", 0.1667, 0.5, 0.0713], ["C", 0.3333, 0.8333, 0.0713], ["C", 0.1667, 1.0, 0.0713], ["C", 0.3333, 0.3333, 0.0713], ["C", 0.5, 0.6667, 0.0713], ["C", 0.5, 0.1667, 0.0713], ["C", 0.6667, 0.5, 0.0713], ["C", 0.8333, 0.8333, 0.0713], ["C", 0.6667, 1.0, 0.0713], ["C", 0.8333, 0.3333, 0.0713], ["C", 0.0, 0.6667, 0.0713], ["C", 0.0, 0.1667, 0.0713], ["Si", 0.1667, 0.5, 0.1143], ["Si", 0.3333, 0.8333, 0.1143], ["Si", 0.1667, 1.0, 0.1143], ["Si", 0.3333, 0.3333, 0.1143], ["Si", 0.5, 0.6667, 0.1143], ["Si", 0.5, 0.1667, 0.1143], ["Si", 0.6667, 0.5, 0.1143], ["Si", 0.8333, 0.8333, 0.1143], ["Si", 0.6667, 1.0, 0.1143], ["Si", 0.8333, 0.3333, 0.1143], ["Si", 0.0, 0.6667, 0.1143], ["Si", 0.0, 0.1667, 0.1143], ["C", 0.1667, 0.6667, 0.1287], ["C", 0.3333, 0.0, 0.1287], ["C", 0.1667, 0.1667, 0.1287], ["C", 0.3333, 0.5, 0.1287], ["C", 0.5, 0.8333, 0.1287], ["C", 0.5, 0.3333, 0.1287], ["C", 0.6667, 0.6667, 0.1287], ["C", 0.8333, 0.0, 0.1287], ["C", 0.6667, 0.1667, 0.1287], ["C", 0.8333, 0.5, 0.1287], ["C", 0.0, 0.8333, 0.1287], ["C", 0.0, 0.3333, 0.1287], ["Si", 0.1667, 0.6667, 0.1715], ["Si", 0.3333, 0.0, 0.1715], ["Si", 0.1667, 0.1667, 0.1715], ["Si", 0.3333, 0.5, 0.1715], ["Si", 0.5, 0.8333, 0.1715], ["Si", 0.5, 0.3333, 0.1715], ["Si", 0.6667, 0.6667, 0.1715], ["Si", 0.8333, 0.0, 0.1715], ["Si", 0.6667, 0.1667, 0.1715], ["Si", 0.8333, 0.5, 0.1715], ["Si", 0.0, 0.8333, 0.1715], ["Si", 0.0, 0.3333, 0.1715], ["C", 1.0, 0.5, 0.1857], ["C", 0.1667, 0.8333, 0.1857], ["C", 0.0, 0.0, 0.1857], ["C", 0.1667, 0.3333, 0.1857], ["C", 0.3333, 0.6667, 0.1857], ["C", 0.3333, 0.1667, 0.1857], ["C", 0.5, 0.5, 0.1857], ["C", 0.6667, 0.8333, 0.1857], ["C", 0.5, 1.0, 0.1857], ["C", 0.6667, 0.3333, 0.1857], ["C", 0.8333, 0.6667, 0.1857], ["C", 0.8333, 0.1667, 0.1857], ["Si", 1.0, 0.5, 0.2287], ["Si", 0.1667, 0.8333, 0.2287], ["Si", 0.0, 0.0, 0.2287], ["Si", 0.1667, 0.3333, 0.2287], ["Si", 0.3333, 0.6667, 0.2287], ["Si", 0.3333, 0.1667, 0.2287], ["Si", 0.5, 0.5, 0.2287], ["Si", 0.6667, 0.8333, 0.2287], ["Si", 0.5, 1.0, 0.2287], ["Si", 0.6667, 0.3333, 0.2287], ["Si", 0.8333, 0.6667, 0.2287], ["Si", 0.8333, 0.1667, 0.2287], ["C", 0.1667, 0.6667, 0.243], ["C", 0.3333, 0.0, 0.243], ["C", 0.1667, 0.1667, 0.243], ["C", 0.3333, 0.5, 0.243], ["C", 0.5, 0.8333, 0.243], ["C", 0.5, 0.3333, 0.243], ["C", 0.6667, 0.6667, 0.243], ["C", 0.8333, 0.0, 0.243], ["C", 0.6667, 0.1667, 0.243], ["C", 0.8333, 0.5, 0.243], ["C", 0.0, 0.8333, 0.243], ["C", 0.0, 0.3333, 0.243], ["H", 0.1667, 0.6667, 0.2673], ["H", 0.3333, 0.0, 0.2673], ["H", 0.1667, 0.1667, 0.2673], ["H", 0.3333, 0.5, 0.2673], ["H", 0.5, 0.8333, 0.2673], ["H", 0.5, 0.3333, 0.2673], ["H", 0.6667, 0.6667, 0.2673], ["H", 0.8333, 0.0, 0.2673], ["H", 0.6667, 0.1667, 0.2673], ["H", 0.8333, 0.5, 0.2673], ["H", 0.0, 0.8333, 0.2673], ["H", 0.0, 0.3333, 0.2673], ["N", 0.8274, 0.7392, 0.7236], ["N", 0.3586, 0.2986, 0.9018], ["Hf", 0.0294, 0.333, 0.8102], ["Hf", 0.7733, 0.5427, 0.7472], ["N", 0.4423, 0.309, 0.8409], ["Hf", 0.0519, 0.8617, 0.8785], ["O", 0.8875, 0.1647, 0.8392], ["Hf", 0.2725, 0.165, 0.8149], ["O", 0.3053, 0.2588, 0.7738], ["O", 0.2582, 0.0123, 0.8579], ["O", 0.4993, 0.7599, 0.7791], ["Hf", 0.1797, 0.3226, 0.7507], ["N", 0.2221, 0.78, 0.7221], ["O", 0.6611, 0.3269, 0.6571], ["O", 0.2442, 0.7444, 0.7882], ["N", 0.1687, 0.3285, 0.9577], ["O", 0.1815, 0.3329, 0.6606], ["N", 0.3345, 0.3245, 0.714], ["N", 0.002, 0.5115, 0.9615], ["Hf", 0.6047, 0.1963, 0.8075], ["O", 0.0189, 0.1515, 0.7242], ["N", 0.9928, 0.4251, 0.8956], ["N", 0.2171, 0.4804, 0.7823], ["O", 0.592, 0.5446, 0.7604], ["N", 0.5891, 0.1237, 0.8509], ["Hf", 0.1399, 0.1444, 0.6876], ["O", 0.1741, 0.7647, 0.9071], ["Hf", 0.8381, 0.1432, 0.7529], ["Hf", 0.9017, 0.9996, 0.8196], ["Hf", 0.8053, 0.2643, 0.8717], ["O", 0.0163, 0.0129, 0.9629], ["N", 0.0094, 0.16, 0.7841], ["N", 0.8486, 0.6664, 0.6622], ["Hf", 0.4754, 0.2863, 0.7485], ["O", 0.1612, 0.8279, 0.6597], ["O", 0.0893, 0.9561, 0.8082], ["O", 0.8961, 0.6902, 0.903], ["Hf", 0.3229, 0.9612, 0.6917], ["Hf", 0.3537, 0.6425, 0.81], ["O", 0.3002, 0.5381, 0.8982], ["O", 0.4364, 0.107, 0.7253], ["O", 0.6763, 0.0932, 0.7821], ["Hf", 0.249, 0.8756, 0.8227], ["O", 0.9981, 0.0147, 0.6579], ["Hf", 0.3495, 0.8665, 0.9358], ["Ca", 0.8313, 0.9598, 0.9304], ["O", 0.5156, 0.6606, 0.7128], ["N", 0.3945, 0.0659, 0.796], ["Hf", 0.489, 0.3295, 0.6811], ["Hf", 0.0059, 0.3528, 0.9386], ["Hf", 0.3242, 0.3927, 0.8637], ["Hf", 0.6487, 0.1681, 0.9334], ["Hf", 0.6414, 0.7493, 0.7525], ["O", 0.3252, 0.6515, 0.6592], ["Hf", 0.1613, 0.5981, 0.8767], ["Hf", 0.3336, 0.522, 0.6897], ["Hf", 0.124, 0.5995, 0.7506], ["O", 0.6786, 0.9446, 0.7296], ["Hf", 0.6793, 0.012, 0.6852], ["N", 0.6695, 0.3122, 0.8993], ["Hf", 0.6892, 0.6893, 0.6837], ["O", 0.3385, 0.687, 0.962], ["O", 0.6427, 0.81, 0.9608], ["N", 0.8294, 0.178, 0.9584], ["O", 0.9504, 0.3575, 0.7654], ["O", 0.363, 0.7963, 0.8462], ["O", 0.3358, 0.1532, 0.9639], ["O", 0.1818, 0.4798, 0.7216], ["N", 0.7386, 0.0865, 0.8992], ["O", 0.838, 0.6656, 0.9637], ["O", 0.0747, 0.0169, 0.9069], ["Ca", 0.0192, 0.9424, 0.7564], ["O", 0.661, 0.3274, 0.9631], ["O", 0.4669, 0.5884, 0.8413], ["O", 0.6544, 0.3552, 0.776], ["O", 0.8039, 0.8749, 0.7827], ["O", 0.8237, 0.1783, 0.6587], ["O", 0.6716, 0.8768, 0.8435], ["O", 0.1243, 0.963, 0.7079], ["O", 0.1791, 0.4926, 0.841], ["O", 0.9428, 0.5464, 0.7187], ["O", 0.9561, 0.6305, 0.7759], ["O", 0.614, 0.6546, 0.9012], ["Hf", 0.9029, 0.5828, 0.8197], ["O", 0.7835, 0.2096, 0.7138], ["Hf", 0.0074, 0.7424, 0.6955], ["Hf", 0.464, 0.202, 0.8779], ["N", 0.6866, 0.8525, 0.6614], ["O", 0.8578, 0.3812, 0.8265], ["O", 0.986, 0.4897, 0.6598], ["O", 0.8955, 0.8681, 0.8556], ["N", 0.4993, 0.9925, 0.6647], ["Hf", 0.4575, 0.6316, 0.931], ["Ca", 0.6581, 0.4873, 0.9278], ["Ca", 0.4424, 0.9268, 0.7583], ["O", 0.7349, 0.5877, 0.8322], ["O", 0.4981, 0.5088, 0.9615], ["O", 0.471, 0.8126, 0.9103], ["N", 0.5054, 0.5091, 0.6616], ["N", 0.6491, 0.3997, 0.7135], ["Hf", 0.5665, 0.9438, 0.871], ["O", 0.4429, 0.0403, 0.9096], ["Hf", 0.82, 0.3758, 0.6883], ["O", 0.5033, 0.0055, 0.9651], ["Hf", 0.2103, 0.1788, 0.9355], ["Hf", 1.0, 0.6754, 0.9392], ["Hf", 0.6736, 0.697, 0.8575], ["N", 0.0699, 0.7066, 0.8471], ["N", 0.3188, 0.1422, 0.6629], ["O", 0.1706, 0.8329, 0.9641], ["O", 0.1593, 0.2408, 0.8387]]}, "definitions": "The barrier for holes is the channel's valence edge less the insulator's, and that for electrons is the insulator's conduction edge less the channel's. By our own rule, the glass's valence edge passes over one filled level for every 20 anions, which in oxides usually puts it 0.2 to 0.7 eV under the highest, and with nitrogen can put it further. Its conduction edge passes over up to as many empty levels that are spread over fewer than ten atoms.", "run_times": ["r²SCAN and HSE06 on the channel's crystal (8 atoms): 8 s on 16 vCPUs (Intel Xeon).", "melt, quench and vibrations of the glass with PET-MAD, 6 runs (106 atoms): 1,620 to 2,416 s each on 4 vCPUs (AMD EPYC).", "r²SCAN relaxation of the glass in the DFT code, 6 runs (106 atoms): 438 to 1,194 s each on 16 vCPUs (Intel Xeon).", "levels of the glass in the DFT code, once with HSE06 and twice with dielectric-dependent PBE0, 6 runs (106 atoms): 785 to 1,498 s each on 16 vCPUs (Intel Xeon).", "melt and quench of the insulator on the channel with PET-MAD, 10 runs (279 atoms): 1,269 to 1,679 s each on 16 vCPUs (AMD EPYC, Intel Xeon).", "r²SCAN relaxation of the stack in the DFT code, 10 runs (375 atoms): 412 to 892 s each on 16 vCPUs (Intel Xeon)."]}